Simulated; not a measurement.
{"step": "CH3OH* + O* → CH3O* + OH*", "face": "Mo(111)", "about": "Part of a network of reactions for the thermal atomic layer deposition of Mo on itself. The slab was cut from the crystal at rev-vdW-DF2's lattice (a = 3.149 Å), and is 9.7 Å thick, with its lowest 50% of atoms held. In rev-vdW-DF2 its surface energy is 8% above that of the lowest face that was tried, (110). In rev-vdW-DF2's tests of this slab with Cl, CO and an adatom, a finer k-mesh than the energies' moved an energy of adsorption by up to 0.03 eV (1.5%), a wider cell (where the site was the same) by 0.010 eV (0.6%), and more held layers by 0.06 eV (3.7%), where the percentages are of those energies' mean size.", "method": "Plane-wave PAW DFT in our DFT code. rev-vdW-DF2 made the structures and vibrations, from starts that learned potentials proposed, and r²SCAN+rVV10, optB88-vdW and RPBE are single points on those structures. optB88-vdW is close kin to rev-vdW-DF2, so their agreement shows little, and RPBE has no dispersion, so it binds large fragments too weakly. A star marks what is adsorbed. Each fragment is alone in its cell on a clean face, where a film that grows is crowded and rough. Energies are electronic, with no zero-point energy unless they say so. The slab is Mo84, with its lowest 42 atoms held, in a cell of 1.20 nm² by 27.5 Å, with a dipole correction. Its k-mesh is 2×2 shifted for structures and 3×3 shifted for energies, which are extrapolated from a Gaussian smearing of 0.2 eV. Each energy had a search for lower electronic states. rev-vdW-DF2's also tested for a magnet, and the other methods have spin only where it found one. Wavenumbers are with the slab held still, so by the reduced mass the stretch of a bond to one of its atoms is too low, by up to about half where that atom is much the lighter. Reactants and products are each at their lowest found, and apart, from runs that aren't among those timed here. Atoms count as bonded within 1.22 times the sum of their covalent radii plus 0.1 Å, and hollows of different stacking aren't told apart.", "search": "The learned potential PET-MAD began 18 scans and 40 guesses with the bonds half made, and refined the lowest, which it also tried at 24 other places. Another learned potential climbed from 32 copies of the lowest tops. DFT tried 4 of the lowest paths, and a lower one may exist. Moves between sites and conformers are taken to be faster than the step. One calculator jumped between all these structures, which is the likely cause of any warning on its trajectory's energy.", "known_errors": ["Against 15 barriers of small molecules on Ru, Rh, Ir and NiAl, derived from measurements (three are those of functionals that match molecular beams, one of them RPBE), the mean absolute error was 0.41 eV (46% of the mean size) in rev-vdW-DF2, 0.50 (55%) in r²SCAN+rVV10, 0.35 (39%) in optB88-vdW and 0.16 (18%) in RPBE. On average rev-vdW-DF2 put the 7 from the gas 0.56 eV (77%) too low, the 5 splittings on the surface 0.29 eV (31%) too low and the 3 recombinations 0.28 eV (22%) too high. In rev-vdW-DF2, 29 differences between them of over 0.2 eV (0.87 on average) were 58% off, and 86% had the right sign. So rev-vdW-DF2 missed our pass mark (0.2 eV and 25%, with differences under 50% off and 85% right in sign). RPBE met it. Trends between faces are barely tested. No measured case had a halogen, a precursor or a large ligand, or was on Mo or a silicide.", "A random 162 steps were searched again on PET-MAD alone, about three times as hard and from another seed. In rev-vdW-DF2 its top was over 0.1 eV lower (about 14% of a typical barrier) in 24, and that much higher in 11. Only 10 of the lower ones were converged saddles that lead to the products, and those were at most 0.5 eV lower.", "As a test of the program alone, VASP made r²SCAN+rVV10 single points on the same structures for 1099 steps of smaller fragments without spin. Its barriers differed from our DFT code's by a mean 0.004 eV (0.6% of their mean size), and by at most 0.03."], "outcome": "The top is a saddle that was converged on DFT's forces, with a negative curvature along its mode. DFT relaxations from its two sides gave the structures before and after it. Those could stop at 0.05 eV/Å, so either may be a shelf and no true minimum.", "top_above_the_reactants_eV": {"rev-vdW-DF2": -0.27, "r²SCAN+rVV10": -0.26, "optB88-vdW": -0.31, "RPBE": -0.37, "range": "0.11 eV, 36% of their mean size (0.05 eV without RPBE)"}, "reaction_energy_eV": {"rev-vdW-DF2": -0.49, "r²SCAN+rVV10": -0.61, "optB88-vdW": -0.56, "RPBE": -0.53, "range": "0.12 eV, 22% of their mean size (0.12 eV without RPBE)", "signs": "agree"}, "rates": {"about": "By transition-state theory, at kT/h over the highest in free energy of the top and the two sides, with no tunnelling, diffusion or count of equivalent paths. Where two fragments meet, a constant is per site, and is to be multiplied by both coverages. The adsorbate's atoms vibrate harmonically on a rigid slab, with imaginary modes and those under 50 cm⁻¹ raised to that, which understates the entropy of what is loosely bound.", "°C": [200, 300, 400], "forward": "In every method its free energy only falls, so it's at the theory's ceiling of kT/h, about 1e13 per s.", "backward": {"rev-vdW-DF2_zero_point_change_to_the_top_eV": -0.07, "rev-vdW-DF2_prefactor_over_the_top_at_300_°C_per_s": "3.3e+12", "log10_rate_constant_per_s": {"rev-vdW-DF2": [7.7, 8.7, 9.5], "r²SCAN+rVV10": [6.4, 7.7, 8.6], "optB88-vdW": [7.0, 8.2, 9.0], "RPBE": [7.3, 8.4, 9.2], "range": [1.3, 1.0, 0.9], "range_without_RPBE": [1.3, 1.0, 0.9]}}}, "in_rev-vdW-DF2": {"apart": {"CH3OH*": "O to 1 Mo", "O*": "O to 4 Mo", "CH3O*": "O to 2 Mo", "OH*": "O to 2 Mo"}, "along_the_path": {"before": {"eV_against_the_top_on_the_structures_mesh": 0.0, "parting_O5–H6_Å": 1.08, "forming_H6–O7_Å": 1.41, "bonded": "O to 1 Mo; O to 2 Mo"}, "top": {"eV_against_the_top_on_the_structures_mesh": 0.0, "parting_O5–H6_Å": 1.13, "forming_H6–O7_Å": 1.31, "bonded": "O to 1 Mo; O to 2 Mo"}, "after": {"eV_against_the_top_on_the_structures_mesh": -0.31, "parting_O5–H6_Å": 2.2, "forming_H6–O7_Å": 0.98, "bonded": "O to 1 Mo; O to 2 Mo"}}, "at_the_top": {"bonds_to_the_slab_Å": {"O5–Mo(s)": [2.11], "O7–Mo(s)": [2.01, 2.05]}, "own_bonds_Å": {"C1–H2": 1.1, "C1–H3": 1.1, "C1–H4": 1.1, "C1–O5": 1.43, "O5–H6": 1.13}, "bader_charge_e": -1.12, "bader_charges_e": {"C1": 0.48, "H2": 0.02, "H3": 0.0, "H4": 0.02, "O5": -1.14, "H6": 0.61, "O7": -1.12}, "work_function_eV": {"clean": 4.27, "with_it": 4.03}, "d_band_centre_of_the_bonded_atoms_when_clean_eV": -0.13, "largest_move_of_a_slab_atom_Å": 0.13, "wavenumbers_cm-1": "321i 54 101 112 158 196 271 421 463 891 1025 1126 1140 1147 1424 1430 1434 1549 2899 2977 3017", "structure_Å": "C1 0.00 0.00 3.00; H2 0.11 -1.08 3.18; H3 0.97 0.40 2.65; H4 -0.29 0.50 3.93; O5 -1.02 0.21 2.01; H6 -1.19 1.31 1.79; O7 -1.49 2.45 1.22; Mo(s) -1.17 -0.70 0.11; Mo(s) -2.05 1.79 -0.64; Mo(s) -0.40 3.70 0.09"}}, "notes": ["In rev-vdW-DF2, r²SCAN+rVV10, optB88-vdW, RPBE the top lies below the reactants or the products, so the barrier is only the rise to the higher of those."], "notes_on_the_results": {"doubts": ["The minimum just before the top, with the reactants side by side, lies 0.28 eV below them apart, so the barrier from there is that much higher."]}, "run_times": ["a search for a fragment's poses with the learned potential PET-MAD (90 atoms): 137 s on 16 vCPUs (AMD EPYC).", "a search for a step's saddles with the learned potential PET-MAD (91 atoms): 781 s on 16 vCPUs (AMD EPYC).", "rev-vdW-DF2 search for a saddle and its ends in our DFT code, with the learned potential PET-MAD choosing the steps, 2 runs (91 atoms): 1,616 to 2,035 s each on 16 vCPUs (AMD EPYC, Intel Xeon).", "rev-vdW-DF2 relaxation of a slab in our DFT code (84 atoms): 71 s on 16 vCPUs (Intel Xeon).", "rev-vdW-DF2 single point on a slab in our DFT code, with a search for lower electronic states, 3 runs (84 to 91 atoms): 73 to 595 s each on 16 vCPUs (AMD EPYC, Intel Xeon).", "r²SCAN+rVV10 single point on a slab in our DFT code, with a search for lower electronic states, 2 runs (84 to 91 atoms): 220 to 360 s each on 16 vCPUs (AMD EPYC).", "optB88-vdW single point on a slab in our DFT code, with a search for lower electronic states, 2 runs (84 to 91 atoms): 70 to 136 s each on 16 vCPUs (AMD EPYC, Intel Xeon).", "RPBE single point on a slab in our DFT code, with a search for lower electronic states, 2 runs (84 to 91 atoms): 80 to 97 s each on 16 vCPUs (AMD EPYC).", "searches for saddles and their ends with a learned potential, and not DFT (91 atoms): 18 s on one shared H100.", "rev-vdW-DF2 force constants of an adsorbate by finite differences in our DFT code, 2 runs (91 atoms): 310 to 1,216 s each on 16 vCPUs (AMD EPYC)."]}